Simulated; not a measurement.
{"material": "amorphous Sb₂₅Ag₇Ge₇Se₆₁", "nominal_atomic_percent": {"Ag": 7.0, "Ge": 7.0, "Sb": 25.0, "Se": 61.0}, "how_its_cells_were_made": "The learned potential PET-MAD-S 1.6 cooled 6 melts of about 100 atoms (starting temperature 1100 to 1200 K) at 8.5 to 9.5 K/ps, under 1 GPa and with its pressure corrected to DFT's, to 45% of their starting temperature, and then to 300 K in a few ps. VASP, in r²SCAN+rVV10 without spin, then relaxed each glass's atoms and volume at 0 K. The melts were cooled under a load, which was chosen to bring six trial glasses near their measured densities. So fast a quench leaves more disorder than a real glass has, and the composition may really crystallise or unmix.", "cell": "Number 1 of 6. One cell's values scatter about the glass's.", "atoms_in_the_cell": {"Ag": 7, "Ge": 7, "Sb": 25, "Se": 61}, "structure": {"method": "A learned potential's quench, last relaxed in r²SCAN+rVV10 by our DFT code.", "cubic_cell_side_angstrom": 14.214, "positions_angstrom": {"Ag": [[2.18, 2.97, 14.0], [0.72, 14.03, 9.22], [12.69, 1.72, 8.04], [5.93, 3.92, 7.61], [4.17, 1.98, 2.99], [8.58, 6.05, 4.73], [2.0, 9.36, 8.32]], "Ge": [[4.52, 12.38, 8.01], [4.25, 8.01, 11.45], [12.31, 5.04, 5.98], [13.31, 2.62, 11.46], [13.89, 6.98, 8.07], [12.03, 13.35, 11.37], [3.18, 5.94, 8.57]], "Sb": [[8.21, 1.13, 7.54], [0.34, 9.52, 1.7], [7.63, 9.24, 2.31], [3.99, 10.57, 3.6], [7.37, 11.71, 5.86], [10.3, 12.49, 2.74], [7.83, 4.56, 1.73], [5.69, 1.6, 9.79], [0.38, 10.89, 5.64], [12.16, 1.12, 1.29], [10.63, 8.67, 10.31], [10.55, 4.96, 12.93], [0.34, 0.66, 4.42], [5.12, 0.67, 13.96], [2.15, 3.96, 5.43], [5.53, 4.76, 12.39], [5.43, 8.52, 6.87], [1.74, 13.45, 0.94], [11.27, 8.31, 0.24], [9.44, 2.31, 4.42], [11.48, 8.34, 4.82], [4.19, 5.97, 2.01], [9.09, 6.18, 8.28], [11.75, 12.09, 8.24], [4.49, 11.37, 11.41]], "Se": [[6.02, 9.27, 12.28], [13.58, 9.28, 8.32], [6.06, 11.16, 9.34], [8.89, 8.7, 4.54], [4.76, 3.78, 0.56], [4.16, 13.78, 1.97], [2.38, 10.74, 0.26], [9.44, 13.27, 6.16], [5.18, 6.67, 9.66], [2.7, 1.37, 5.29], [8.24, 6.86, 0.72], [11.01, 3.11, 11.12], [5.66, 13.65, 6.35], [10.43, 12.05, 12.57], [12.32, 7.45, 2.54], [9.22, 0.09, 1.08], [2.55, 9.51, 10.85], [2.72, 0.45, 12.95], [7.15, 11.85, 3.3], [3.37, 10.82, 6.67], [12.12, 5.49, 8.51], [3.48, 6.3, 12.88], [11.54, 0.71, 3.93], [5.46, 8.44, 4.24], [9.66, 8.73, 7.9], [10.1, 4.56, 3.29], [7.03, 2.43, 5.55], [0.04, 4.29, 12.93], [1.39, 12.51, 3.74], [13.73, 13.23, 6.91], [12.57, 4.28, 0.37], [13.83, 3.04, 5.99], [4.41, 9.85, 1.08], [12.07, 10.84, 4.73], [3.29, 13.55, 9.6], [1.21, 6.23, 9.81], [13.34, 0.58, 12.78], [10.32, 2.66, 6.94], [7.41, 0.64, 11.58], [6.88, 6.21, 6.67], [10.95, 0.11, 9.46], [9.68, 10.33, 1.0], [12.38, 12.72, 1.12], [1.91, 8.95, 3.85], [6.61, 13.01, 12.87], [3.31, 3.66, 7.82], [3.13, 7.26, 6.61], [7.65, 3.31, 9.6], [4.69, 4.35, 3.97], [13.53, 11.9, 10.3], [13.2, 9.52, 13.38], [7.8, 1.15, 2.59], [0.59, 1.74, 1.94], [0.49, 2.39, 9.66], [9.45, 11.03, 10.67], [0.87, 7.27, 0.47], [8.73, 6.85, 10.78], [0.11, 6.57, 5.79], [4.03, 3.06, 11.16], [8.78, 3.32, 13.87], [1.62, 5.63, 2.01]]}}, "density": {"method": "The volume that VASP's r²SCAN+rVV10 gave after the learned potential's quench.", "known_error": "It was about 4% under the measured density in 32 chalcogenide glasses and films.", "g_per_cm3": 5.28}, "thermal_conductivity": {"method": "Calculated by the harmonic theory of Allen and Feldman, in r²SCAN+rVV10 without spin, by our plane-wave PAW DFT code. That relaxed the cell's atoms again at its volume, to 0.003 eV/Å, and found its force constants by perturbation theory, at 420 eV and Γ. They were interpolated to 4×4×4 wavevectors. The long-ranged forces of the Born charges are left out in this cell, where the filled and empty levels at that k-point, which may be a defect's, lie within 0.5 eV, and the levels there are smeared by 0.05 eV. A mode's diffusivity sums its couplings to the others by the heat flux, and we gave that sum's delta function a Gaussian's standard deviation of 0.35 meV, which is four spacings of the lower half of the modes. The modes have Bose–Einstein statistics, and the structure is frozen at every temperature. Anharmonicity, the long free paths of sound waves, any electrons' heat and a film's interfaces are left out.", "known_error": "It usually reads low, and it failed its check on changes. For about 35 chalcogenide glasses and films at room temperature, it gave a median of about 0.75 of the measured value, and 0.6 to 1.15 for eight in ten. Most bulk selenides read about 0.7, as did Ge₂Sb₂Te₅, the best-measured film, while one laboratory's films and two Te-rich glasses mostly read high. It followed the changes among bulk Ge–Ga–Se glasses, but among like tellurides it did worse than assuming none. Other temperatures are unchecked, and many such glasses soften or crystallise below 600 K.", "at_300_k_w_per_m_k": 0.16, "along_x_y_and_z_at_300_k_w_per_m_k": [0.158, 0.171, 0.151], "by_temperature_w_per_m_k": {"100 K": 0.146, "150 K": 0.154, "200 K": 0.157, "250 K": 0.159, "300 K": 0.16, "400 K": 0.161, "500 K": 0.161, "600 K": 0.162}}, "run_times": ["r²SCAN+rVV10 relaxation, perturbation theory and Allen–Feldman sums in our DFT code (100 atoms): 4,117 s on 16 vCPUs (AMD EPYC)."]}